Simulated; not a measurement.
{"formula": "Ba2Al2Si3", "space_group": "C2/m", "property": "plasma frequency and Fermi velocity", "method": {"name": "r²SCAN", "program": "The DFT code and BoltzTraP2 26.3.1", "known_error": "In our tests on 28 metals, its plasma frequencies missed the measured ones by 13% in the median and were mostly too high, most of all in the magnets Fe and FeSn, at 1.7 and 2.6 times the measured."}, "notes": ["BoltzTraP2 interpolated the bands from 448 irreducible k-points. The sums over the Fermi surface are at 300 K, without spin–orbit coupling. The plasma frequency is Drude's, unscreened. All electrons are taken to have one mean free path λ, which isn't calculated. Correlations that make electrons heavier are left out."], "structure": {"cell": {"a": 17.476, "b": 4.294, "c": 12.352, "beta": 125.32}, "sites": [["Ba", "4i", 0.1213, 0, 0.4578], ["Ba", "4i", 0.2339, 0, 0.8386], ["Al", "4i", 0.0782, 0, 0.133], ["Al", "4i", 0.4672, 0, 0.1959], ["Si", "4i", 0.0968, 0, 0.9422], ["Si", "4i", 0.3632, 0, 0.731], ["Si", "4i", 0.4413, 0, 0.3886]], "relaxed_in": "r²SCAN", "starting_structure": "a calculated one from the Alexandria database"}, "values": {"plasma_frequency_eV": 1.77, "rms_fermi_velocity_1e5_m_per_s": 2.83, "resistivity_times_mean_free_path_1e-16_ohm_m2": 48.6, "lowest_plasma_frequency_eV": 1.06, "highest_plasma_frequency_eV": 2.07, "resistivity_times_mean_free_path_along_best_axis_1e-16_ohm_m2": 37.0, "resistivity_times_mean_free_path_along_worst_axis_1e-16_ohm_m2": 106}, "ground_state": {"method": "r²SCAN", "program": "dft", "energy_above_hull_meV_per_atom": 68, "magnetic_order": "none"}, "notes_on_the_results": {"notes": ["The plasma frequency is 2.07 eV at 6° from c, 1.98 along b and 1.06 at 6° from the normal to the bc plane, with a root mean square of 1.77. On their own k-mesh, these sums have 0.40 states per eV and atom at the Fermi level.", "The resistivity times λ is 37.0 × 10⁻¹⁶ Ω m² at 5° from c, 39.5 along b and 106 at 5° from the normal to the bc plane, with a harmonic mean of 48.6."]}, "run_times": {"this_property": ["r²SCAN single point with band energies, 5 runs (14 atoms, 135 k-points): from 11 s (bands at 62 k-points) to 29 s (bands at 320 k-points) on 16 vCPUs, summing to 1.7 min.", "BoltzTraP2, band interpolation and Boltzmann transport, 3 runs (14 atoms): from 3 s (5 bands, 62 irreducible k-points) to 3 s (5 bands, 448 irreducible k-points) on 4 vCPUs (AMD EPYC), summing to 9 s.", "Together these used 28 vCPU-minutes."]}}